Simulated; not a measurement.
{"formula": "UO3", "space_group": "I4_1/amd", "property": "refractive index and optical absorption", "method": {"name": "r²SCAN by independent particles, moved to HSE06's gap, without excitons, local fields, phonons or spin–orbit coupling", "program": "dft", "known_error": "In our tests on 54 crystals with direct gaps over 1.2 eV, it missed the refractive index measured below the gap by 3% on average, while Abbe numbers were about a quarter too high, and absorption near the edge was often only half the measured."}, "notes": ["With an empty 5f shell, the real absorption can begin far under HSE06's gap. UO₃'s begins about 1 eV under it (Wei et al., Chem. Sci. 16, 6744, 2025), and uranyl salts absorb from 2.5 eV (Skrodzki et al., Sci. Rep. 8, 11629, 2018), though our HSE06 gives UO₂F₂ a gap of 5.0 eV. If p, d or f levels of uranium form a band edge, spin–orbit coupling mixes them, which can brighten a weak or forbidden transition, though not one that parity forbids. r²SCAN misplaces the f levels of uranium, so the transitions from or to them are unreliable.", "The onsets share the error of HSE06's gap.", "Coordinates of k are in the reciprocal axes of the conventional cell.", "The remaining notes are on the crystal's structure and ground state.", "A real form can lie above another if it is made at high pressure or temperature. DFT can also misrank two forms, as r²SCAN puts rutile above anatase, and hcp Co above bcc.", "Where empty 5f levels set the gap, that in r²SCAN can be far narrower than a hybrid functional's, and we haven't tested it against measurement.", "With spin–orbit coupling a gap in r²SCAN is usually too narrow, so it needn't be nearer the real one than the gap without."], "caution": "Some of these results are doubtful; see the notes after them.", "structure": {"origin_choice": 2, "cell": {"a": 6.941, "c": 19.967}, "sites": [["U", "8c", 0, 0, 0], ["U", "8e", 0, 0.25, 0.1874], ["O", "16h", 0, 0.0071, 0.4338], ["O", "16h", 0, 0.0485, 0.0923], ["O", "16h", 0, 0.0554, 0.7652]], "relaxed_in": "r²SCAN", "starting_structure": "a measured one from the Crystallography Open Database"}, "values": {"refractive_index_at_long_wavelengths": 2.09, "electronic_permittivity": 4.36, "refractive_index_at_589_nm": 2.15, "birefringence_at_long_wavelengths": 0.0, "birefringence_at_589_nm": 0.004, "abbe_number": 22, "onset_of_direct_absorption_at_1_per_μm_eV": 4.06, "onset_above_band_gap_eV": 0.28, "onset_of_direct_absorption_at_10_per_μm_eV": 4.28, "direct_absorption_at_589_nm_per_μm": 0, "efficiency_of_an_ideal_solar_cell_0.5_μm_thick_by_direct_absorption_percent": 0.0}, "ground_state": {"method": "r²SCAN", "program": "dft", "energy_above_hull_meV_per_atom": 34, "magnetic_order": "none"}, "notes_on_the_results": {"notes": ["Every transition is moved up by 1.61 eV, which makes the least direct gap 3.85 eV, as in HSE06. The band gap in HSE06 is 3.77 eV, and without phonons nothing is absorbed between the two.", "The transition across r²SCAN's least direct gap, at the zone-boundary point k = (0.5, 0, 0.5), is forbidden or nearly so: its Kane energy 2|p|²/m is under 0.01 eV. No transition at that point up to 3.0 eV higher has a mean Kane energy of 1 eV.", "The polarisations' onsets lie close together: their spread, from where one reaches 1 per μm to where all do, is 0.04 eV.", "Up to 11 eV, the mean ε₂, smoothed by 0.1 eV, has peaks of 3.5 at 4.8 eV, 3.6 at 5.5 eV and 3.5 at 8.6 eV.", "Spin–orbit coupling, which is left out, narrows the least direct gap by 0.38 eV, and may move the onsets by as much.", "A uranyl group also absorbs light from about 2.5 eV (Skrodzki et al., 2018, Sci. Rep. 8, 11629), by an excitation within the group, which a band gap leaves out.", "The remaining notes are on the crystal's structure and ground state.", "The crystal's relaxation began in space group Fddd with 32 atoms in the primitive cell, and ended within 0.03 Å of the higher symmetry of space group I4_1/amd.", "The crystal lies 34 meV per atom above another structure of this formula, one from our own calculations in space group I4/mmm."]}, "run_times": {"this_property": ["HSE06 single point with band energies (32 atoms, 32 k-points, bands at 1 k-point): 1.7 min on 32 vCPUs (Intel Xeon).", "r²SCAN single point with independent-particle optics (32 atoms, 32 k-points, 325 bands, k·p interpolation between the k-points): 3.1 min on 4 vCPUs (Intel Xeon).", "r²SCAN single point with independent-particle optics (32 atoms, 32 k-points, 1 k-point for the optics, 143 empty bands): 63 s on 4 vCPUs (Intel Xeon).", "Together these used 72 vCPU-minutes."]}}